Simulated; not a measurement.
{"formula": "Hf2RhIrAs2", "space_group": "Pm", "property": "point defect", "of": {"defect": "P on As's site", "site": ["As", "1b", 0.6249, 0.5, 0.3752]}, "method": {"name": "HSE06 supercell at one k-point, with the atoms held where r²SCAN left them after a search in PBEsol, and corrected for its size", "program": "VASP 6.6.1, with our DFT code for the band gap and the permittivities, and pydefect 0.10.1 for the correction"}, "notes": ["An electron that might trap itself beside it wasn't sought. Only the nearest neighbours are listed, so longer bonds may be left out.", "The remaining notes are on the crystal's structure and ground state.", "The ground state's band edges weren't searched for again with spin–orbit coupling, so its gap with that may be too wide. The ground state's two gaps alone don't show whether spin–orbit coupling has inverted the bands."], "caution": "The crystal's structure or ground state is in some doubt; see the notes after the results.", "values": {"host_band_gap_eV": 0.56, "stable_charges": [0], "transition_levels": []}, "structure": {"cell": {"a": 7.436, "b": 4.293, "c": 14.236, "beta": 100.03}, "sites": [["Hf", "1a", 0, 0, 0], ["Hf", "1a", 0.2478, 0, 0.7499], ["Hf", "1a", 0.4981, 0, 0.5008], ["Hf", "1a", 0.7495, 0, 0.2484], ["Hf", "1b", 0.0023, 0.5, 0.5011], ["Hf", "1b", 0.2491, 0.5, 0.2484], ["Hf", "1b", 0.5, 0.5, 0.0011], ["Hf", "1b", 0.7522, 0.5, 0.7512], ["Rh", "1a", 0.1869, 0, 0.5631], ["Rh", "1a", 0.6876, 0, 0.0611], ["Rh", "1a", 0.9374, 0, 0.8135], ["Rh", "1b", 0.1862, 0.5, 0.0614], ["Ir", "1a", 0.4377, 0, 0.3128], ["Ir", "1b", 0.438, 0.5, 0.8132], ["Ir", "1b", 0.6882, 0.5, 0.5628], ["Ir", "1b", 0.9372, 0.5, 0.3131], ["As", "1a", 0.125, 0, 0.3754], ["As", "1a", 0.3744, 0, 0.124], ["As", "1a", 0.6254, 0, 0.8753], ["As", "1a", 0.8756, 0, 0.6258], ["As", "1b", 0.1244, 0.5, 0.8752], ["As", "1b", 0.3746, 0.5, 0.6255], ["As", "1b", 0.6249, 0.5, 0.3752], ["As", "1b", 0.8745, 0.5, 0.1241]], "relaxed_in": "r²SCAN", "starting_structure": "a calculated one from the Open Quantum Materials Database"}, "ground_state": {"method": "r²SCAN", "program": "our DFT code", "energy_above_hull_meV_per_atom": 0, "magnetic_order": "none"}, "notes_on_the_results": {"notes": ["Charges from +2 to −2 were calculated, in a supercell of 96 atoms whose images lie 11.4 Å apart. There, at one mean-value k-point, away from Γ, VASP relaxed 15 defect structures with PBEsol, and then, with r²SCAN, the best at each charge that the defect held. A relaxation stops, often at its first step in the second functional, once it is predicted to gain under 4 meV more in the first or 8 meV in the second, and that gain is counted. One that runs out of steps may have up to 50 meV left. The size correction (after Kumagai and Oba) uses a static permittivity of 20, from our DFT code's perturbation theory with r²SCAN. That functional gives this crystal a direct gap of only 0.24 eV, so the permittivity is a rough one, from a coarse k-mesh that avoids the points of high symmetry. Of three sites it is on the one that is lowest at a charge of 0, by 0.01 and 0.01 eV in PBEsol. Its other charges were started only there, and on another site its levels may differ. Of the eight sites that As has, only three were calculated.", "VASP then ran HSE06 on one of the defect's structures and on the perfect cell, with the atoms held. Those are the states that were stable in r²SCAN or might become so, and the hybrid hasn't tested any other charge. The valence-band top is the perfect cell's highest level, moved by r²SCAN's step from its k-point to the true top, and the gap of 0.6 eV is HSE06's by our DFT code. These values leave out spin–orbit coupling, which narrows the ground state's gap by 0.08 eV.", "The defect is neutral at every Fermi level, with no level found in the gap. No positive state was found to be stable in the gap. No negative state was found to be stable in the gap.", "Counting from the valence-band top, the study from r²SCAN's energies, in the same gap, has no level in the gap.", "At a charge of 0, it has 4 Ir at 2.58 Å and 6 Hf at 3.04 Å, where As had 4 Ir at 2.63 Å and 6 Hf at 3.05 Å.", "The remaining notes are on the crystal's structure and ground state.", "In r²SCAN, a gap as narrow as this crystal's is often half the real one, or less."], "on_the_method": {"known_error": "This sort of defect wasn't checked systematically, but donors' levels deeper than 0.1 eV were 0.3 eV from measured ones on average, and anion vacancies' 0.5 eV."}}, "run_times": {"this_property": ["Our DFT code, r²SCAN single point (24 atoms, 24 k-points): 35 s on 4 vCPUs (AMD EPYC).", "Our DFT code, HSE06 single point with band energies, 2 runs (24 atoms, 40 k-points): 13 min (bands at 5 k-points) and 13 min (bands at 2 k-points) on 32 vCPUs (AMD EPYC).", "Our DFT code, r²SCAN single point with band energies (24 atoms, 40 k-points, bands at 4 k-points): 55 s on 4 vCPUs (AMD EPYC).", "Our DFT code, r²SCAN DFPT permittivity and Born charges with their ground state (24 atoms, 18 k-points): 15 min on 16 vCPUs (AMD EPYC).", "Our DFT code, r²SCAN DFPT Γ-point phonons with their ground state (24 atoms, 18 k-points): 3.0 h on 16 vCPUs (AMD EPYC).", "pydefect, finite-size charge corrections, 11 runs: 2 to 3 s each on 4 vCPUs (AMD EPYC), summing to 30 s.", "Its runs, timed or not, include those on the perfect crystal, and the semilocal search for the defect's structures."]}}